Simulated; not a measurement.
{"formula": "Sr2Ag2TeSeF2", "space_group": "P4mm", "property": "lattice thermal conductivity", "of": {"temperature_K": 600}, "method": {"name": "the phonons' Boltzmann equation with three-phonon, four-phonon and isotope scattering, and wave-like tunnelling between branches, on forces from r²SCAN", "program": "The DFT code, phono3py 4.13 and FourPhonon 1.3, with our own scripts for the force constants", "known_error": "In our tests near 300 K, some in PBEsol, crystals that were too anharmonic for this method or had imaginary modes came out at 0.3 to 4 times the measured value."}, "notes": ["Te and Se are ordered here on sites with like surroundings, over which a real sample may mix them at random. The conductivity is the ordered model's. Scattering by disorder is left out, so the disordered alloy's may be several times lower, above all where it mixes unlike masses.", "An element's sites are numbered in the order in which the structure lists them.", "Wavevectors q are in the reciprocal axes of the conventional cell.", "The values leave out spin–orbit coupling.", "The remaining notes are on the crystal's structure and ground state.", "r²SCAN puts Cu's and Ag's filled d levels too high, so such a compound's gap is typically 0.6 to 1.1 eV too narrow, and can close.", "With spin–orbit coupling a gap in r²SCAN is usually too narrow, so it needn't be nearer the real one than the gap without."], "caution": "Some of these results are doubtful; see the notes after them.", "structure": {"cell": {"a": 4.245, "c": 9.521}, "sites": [["Ag", "2c", 0.5, 0, 0], ["Sr", "1a", 0, 0, 0.3356], ["Sr", "1b", 0.5, 0.5, 0.6172], ["Te", "1a", 0, 0, 0.794], ["Se", "1b", 0.5, 0.5, 0.1902], ["F", "2c", 0.5, 0, 0.4791]], "relaxed_in": "r²SCAN", "starting_structure": "a calculated one from the Open Quantum Materials Database"}, "values": {"conductivity_W_per_m_K": null}, "ground_state": {"method": "r²SCAN", "program": "dft", "energy_above_hull_meV_per_atom": 17, "magnetic_order": "none"}, "notes_on_the_results": {"notes": ["The conductivity isn't settled, since in displacements as large as thermal motion's at 600 K the cubic forces are 34.0% of the harmonic ones, and we trust force constants of the lattice at rest only up to 30%. The fitted force constants give no imaginary phonon.", "Its phonons' widths are on average 20.3% of their frequencies, counting none as over 100%, where we trust this perturbation theory only up to 8%. Without four-phonon scattering, whose calculated rates are unsure once they are so high, the mean width would be 11.6%. The solution itself came to 0.47 W/(m K), as a mean over directions. That and the figures below may be far off, and count as no values. In our tests, crystals that were too anharmonic mostly came out at 0.4 to 0.9 times their measured conductivities, but CuI at 4 times. The force constants were fitted to the forces in 140 randomly displaced supercells, with Born charges found by perturbation theory with r²SCAN.", "By direction, the solution came to 0.54 W/(m K) in the plane of a and b, and 0.33 along c.", "The heat capacity is 1.91 MJ/(m³ K). In displacements as large as classical thermal motion's, the cubic forces are 34% of the harmonic ones. The strongest bonds set that figure, which says little of a loosely held atom. Over all the modes, most of which carry little heat, the phonons' widths are on average 20.3% of their frequencies, and would be 11.6% without four-phonon scattering. Four-phonon collisions make 33% of the scattering of those that carry the heat.", "Half of the heat is carried by phonons below 60 cm⁻¹, and nine tenths below 265, in a spectrum that reaches 352. Half is carried by free paths of over 1.2 nm, in modes that hold 2.3% of the heat capacity. Half is carried by phonons that are faster than 1.6 km/s, and half by those that live longer than 0.76 ps. These medians follow whichever modes still carry the heat, so more scattering can raise them.", "By frequency, in steps of 50 cm⁻¹ from zero, the shares of the heat are 48, 16, 9, 3, 11 and 8%, with 4% above 300. By branch, counted from the lowest at each wavevector, the first 6 carry 15, 16, 17, 1, 1 and 0%, and the other 18 together 49%.", "These are the 8 modes with the largest shares of the heat on this mesh of 1,183 wavevectors, each with its number of equivalent wavevectors, its frequency, speed and lifetime, and their joint share: branch 3 at q = (0, 0, 1/7), ×2, 17 cm⁻¹, 3.3 km/s, 22 ps, 5.3%; branch 3 at q = (1/13, 0, 0), ×4, 24 cm⁻¹, 3.6 km/s, 5.9 ps, 4.5%; branch 1 at q = (1/13, 0, 1/7), ×8, 14 cm⁻¹, 1.8 km/s, 14 ps, 4.2%; branch 3 at q = (1/13, 0, 1/7), ×8, 30 cm⁻¹, 3.2 km/s, 2.3 ps, 2.2%; branch 2 at q = (1/13, 0, 0), ×4, 13 cm⁻¹, 2.2 km/s, 7.7 ps, 2.1%; branch 1 at q = (1/13, 1/13, 1/7), ×8, 18 cm⁻¹, 1.9 km/s, 5.2 ps, 1.6%; branch 24 at q = (1/13, 0, 1/7), ×8, 309 cm⁻¹, 8.7 km/s, 0.32 ps, 1.5%; branch 2 at q = (1/13, 0, 1/7), ×8, 16 cm⁻¹, 1.9 km/s, 3.9 ps, 1.3%. The modes nearest Γ also stand for the longer waves that the mesh misses, so their shares, and those of the lowest frequencies, depend on the mesh. The four-phonon rates are sampled at random, so the lifetime and share of a mode that is scattered mostly that way can be far off.", "It would be 37% higher without four-phonon scattering, the same with one isotope of each element, and the same by relaxation times, which treat every collision as resisting the flow. Tunnelling between modes gives 41% of it, or 0.19 W/(m K), which is left out of the shares of the heat above. Our own correction for the longest sound waves, which phono3py's mesh samples poorly, gives 6% of the conductivity. In grains of 100 nm, whose walls scatter every phonon, it is 0.45 W/(m K), or 96% as much. That includes 0.19 W/(m K) of tunnelling, which was calculated again with the walls' scattering added to the modes' widths. Of the heat in those grains, tunnelling aside, half is carried below 82 cm⁻¹ and nine tenths below 272, and the lowest three branches carry 44%. With tunnelling, the conductivity within such a grain is 0.53 W/(m K) along a, 0.53 along b and 0.30 along c. Tunnelling isn't calculated again for the mean values without four-phonon scattering and with one isotope of each element, but is held at 0.19 W/(m K).", "By the fitted force constants, the lowest optical mode at Γ is 47 cm⁻¹, moving the atoms mostly perpendicular to c, with 63% of its kinetic energy on Ag and 26% on Sr (13% on Sr2 and 13% on Sr1); and the lowest mode of the waves that double the cell, at Z, is 30 cm⁻¹, moving the atoms mostly perpendicular to c, with 81% of its kinetic energy on Ag and 13% on Te. Under 40 cm⁻¹ the fit can be off by tens of cm⁻¹, and can hide a weak instability. A mode can be low because its atoms are heavy, so these shares needn't show which atom is held most loosely.", "At 600 K its phonons are strongly damped. Heat then also shifts their frequencies, which is left out, and can change the value by a third or more.", "A separate calculation of its harmonic spectrum, by frozen waves, found no imaginary mode at its own wavevectors."]}, "run_times": {"this_property": ["Drawing of randomly displaced supercells: 1 s on 4 vCPUs (AMD EPYC).", "r²SCAN single point, 68 runs: from 7 s (40 atoms, 2×2×2 k-mesh) to 27 s (40 atoms, 3×3×3 k-mesh) on 16 vCPUs (AMD EPYC), summing to 13 min.", "r²SCAN single point, 76 runs: from 14 s (24 atoms, 12 k-points) to 37 s (32 atoms, 12 k-points) on 4 vCPUs (AMD EPYC), summing to 29 min.", "r²SCAN DFPT permittivity and Born charges with their ground state (8 atoms, 100 k-points, further k-points of its own for the field's response): 83 s on 4 vCPUs (AMD EPYC).", "phono3py and FourPhonon, phonon Boltzmann transport with three-phonon scattering and randomly sampled four-phonon processes, after a fit of force constants to given forces (8 atoms, 1,183 three-phonon q-points): 2.9 min on 16 vCPUs (AMD EPYC).", "Together these used 6.3 vCPU-hours."]}}